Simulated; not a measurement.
{"formula": "Sr4MnAs4", "space_group": "P4_2/nmc", "property": "Bader charges", "method": {"name": "r²SCAN+rVV10, with Bader's analysis of the density", "program": "our DFT code", "known_error": "In our tests on over 100 crystals, our DFT code's and VASP's mean charges of an element differed by 0.01 e in the median, and by about 0.3 e at most, in perchlorates, where our DFT code's match a calculation with all the electrons."}, "notes": ["A Bader charge is not an oxidation state: in a salt it's usually smaller, and in an alloy it also counts how the atoms share the space.", "Our own script averages the atoms' charges, and gives any maximum of the density on a bond between two like atoms of a non-metal or metalloid to those atoms.", "Electrons between the atoms, as in an electride, count as an atom's unless the density has a maximum there.", "The remaining notes are on the crystal's structure and ground state.", "r²SCAN+rVV10 can give a metal moments that are too large, or that the real one lacks, and can choose the wrong order."], "values": {"mean_charges_e": {"Sr": 1.42, "Mn": 0.67, "As": -1.59}, "mean_basin_volumes_Å3": {"Sr": 20.7, "Mn": 13.2, "As": 41.1}}, "structure": {"origin_choice": 2, "cell": {"a": 8.961, "c": 6.482}, "sites": [["Sr", "8g", 0.25, 0.0205, 0.5663], ["Mn", "2a", 0.75, 0.25, 0.75], ["As", "8g", 0.25, 0.5215, 0.0522]], "relaxed_in": "r²SCAN+rVV10", "starting_structure": "a calculated one from the Alexandria database"}, "ground_state": {"method": "r²SCAN+rVV10", "program": "our DFT code", "energy_above_hull_meV_per_atom": 79, "magnetic_order": "ferromagnetic"}, "run_times": {"this_property": ["Our DFT code, r²SCAN+rVV10 single point with Bader charges (18 atoms, 160 k-points, spin-polarised): 72 s on 16 vCPUs (AMD EPYC)."]}}